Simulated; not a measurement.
{"series": "Cu adatoms on Ir(111), with a pseudomorphic cap beneath them", "what_changes": "the cap", "about": "These values are gathered from the members' own records, and the series may have further members that aren't given here. A pair of members is compared in the methods that have both. The methods disagree on it if two put it in opposite orders, each by more than any stated margin, and it's otherwise too close to tell if one is within that margin. Signs are counted likewise. A percentage is null where the mean size is within the margin. Agreement between methods doesn't show that they're right.", "quantities": [{"quantity": "barrier for hopping, in the easiest direction, in eV", "methods_and_checks": [{"for": ["none"], "about": "Plane-wave PAW in the DFT code. Sites and paths were searched on a learned potential that was corrected to each member's first method, and were converged in every semilocal one, while any hybrid's values are single points. A barrier for hopping is the highest saddle on the lowest route that was found from the adatom's lowest site to a copy of it, less that site's energy. On flat faces, mostly of metals, r²SCAN+rVV10's barriers have a median error of 26% against 87 measurements, which misses our mark of 20%."}, {"for": ["1 Cu layer", "2 Cu layers", "1 Ru layer", "2 Ru layers", "1 Rh layer", "2 Rh layers", "1 Pt layer", "2 Pt layers"], "about": "Plane-wave PAW in the DFT code. Sites and paths were searched on a learned potential that was corrected to each member's first method, and were converged in every semilocal one, while any hybrid's values are single points. A barrier for hopping is the highest saddle on the lowest route that was found from the adatom's lowest site to a copy of it, less that site's energy. On flat faces, mostly of metals, r²SCAN+rVV10's barriers have a median error of 26% against 87 measurements, which misses our mark of 20%. No strained, capped, alloyed or partly covered metal was among them."}], "members": [{"member": "none", "r²SCAN+rVV10": 0.164, "PBEsol": 0.16, "RPBE": 0.135}, {"member": "1 Cu layer", "r²SCAN+rVV10": 0.105, "PBEsol": 0.107, "RPBE": 0.091}, {"member": "2 Cu layers", "note": "Its own record lists a doubt.", "r²SCAN+rVV10": 0.044, "PBEsol": 0.046, "RPBE": 0.058}, {"member": "1 Ru layer", "note": "Its own record lists a doubt.", "r²SCAN+rVV10": 0.143, "PBEsol": 0.145, "RPBE": 0.11}, {"member": "2 Ru layers", "note": "Its own record lists a doubt.", "r²SCAN+rVV10": 0.124, "PBEsol": 0.125, "RPBE": 0.096}, {"member": "1 Rh layer", "note": "Its own record lists a doubt.", "r²SCAN+rVV10": 0.128, "PBEsol": 0.13, "RPBE": 0.106}, {"member": "2 Rh layers", "note": "Its own record lists a doubt.", "PBEsol": 0.12, "r²SCAN+rVV10": 0.125, "RPBE": 0.101}, {"member": "1 Pt layer", "r²SCAN+rVV10": 0.174, "PBEsol": 0.169, "RPBE": 0.14}, {"member": "2 Pt layers", "r²SCAN+rVV10": 0.164, "PBEsol": 0.161, "RPBE": 0.135}], "agreement": {"margin": 0.02, "all methods": {"on_each_member's_sign": {"agree": 9, "disagree": 0}, "on_each_pair's_order": {"agree": 21, "disagree": 0, "too_close_to_tell": 15}}, "PBEsol against r²SCAN+rVV10": {"on_each_member's_sign": {"agree": 9, "disagree": 0}, "on_each_pair's_order": {"agree": 23, "disagree": 0, "too_close_to_tell": 13}, "mean_difference": -0.000889, "mean_absolute_difference_as_percent_of_the_mean_size": 2.2, "mean_absolute_difference_in_changes_between_members_as_percent_of_their_mean_size": 8.3}, "RPBE against r²SCAN+rVV10": {"on_each_member's_sign": {"agree": 9, "disagree": 0}, "on_each_pair's_order": {"agree": 23, "disagree": 0, "too_close_to_tell": 13}, "mean_difference": -0.0221, "mean_absolute_difference_as_percent_of_the_mean_size": 19.4, "mean_absolute_difference_in_changes_between_members_as_percent_of_their_mean_size": 33.7}}}, {"quantity": "adsorption energy, in eV", "methods_and_checks": ["Plane-wave PAW in the DFT code. Sites and paths were searched on a learned potential that was corrected to each member's first method, and were converged in every semilocal one, while any hybrid's values are single points. An adsorption energy is from the clean slab and the free atom, and is negative where the atom binds. Against 26 measured adsorption energies of metal atoms, nearly all on metals, r²SCAN+rVV10's median error is 26% (0.53 eV; always guessing the measured median gives 15%), and it binds too strongly in 21. That misses our mark of 10%."], "members": [{"member": "none", "r²SCAN+rVV10": -3.656, "PBEsol": -3.586, "RPBE": -2.747}, {"member": "1 Cu layer", "r²SCAN+rVV10": -3.419, "PBEsol": -3.335, "RPBE": -2.509}, {"member": "2 Cu layers", "note": "Its own record lists a doubt.", "r²SCAN+rVV10": -3.176, "PBEsol": -3.126, "RPBE": -2.326}, {"member": "1 Ru layer", "note": "Its own record lists a doubt.", "r²SCAN+rVV10": -3.769, "PBEsol": -3.729, "RPBE": -2.888}, {"member": "2 Ru layers", "note": "Its own record lists a doubt.", "r²SCAN+rVV10": -3.527, "PBEsol": -3.512, "RPBE": -2.686}, {"member": "1 Rh layer", "note": "Its own record lists a doubt.", "r²SCAN+rVV10": -3.497, "PBEsol": -3.443, "RPBE": -2.621}, {"member": "2 Rh layers", "note": "Its own record lists a doubt.", "PBEsol": -3.478, "r²SCAN+rVV10": -3.504, "RPBE": -2.626}, {"member": "1 Pt layer", "r²SCAN+rVV10": -3.448, "PBEsol": -3.37, "RPBE": -2.516}, {"member": "2 Pt layers", "r²SCAN+rVV10": -3.588, "PBEsol": -3.486, "RPBE": -2.647}], "agreement": {"margin": 0.02, "all methods": {"on_each_member's_sign": {"agree": 9, "disagree": 0}, "on_each_pair's_order": {"agree": 32, "disagree": 1, "too_close_to_tell": 3}}, "PBEsol against r²SCAN+rVV10": {"on_each_member's_sign": {"agree": 9, "disagree": 0}, "on_each_pair's_order": {"agree": 33, "disagree": 1, "too_close_to_tell": 2}, "mean_difference": 0.0577, "mean_absolute_difference_as_percent_of_the_mean_size": 1.6, "mean_absolute_difference_in_changes_between_members_as_percent_of_their_mean_size": 18.2}, "RPBE against r²SCAN+rVV10": {"on_each_member's_sign": {"agree": 9, "disagree": 0}, "on_each_pair's_order": {"agree": 33, "disagree": 1, "too_close_to_tell": 2}, "mean_difference": 0.891, "mean_absolute_difference_as_percent_of_the_mean_size": 25.4, "mean_absolute_difference_in_changes_between_members_as_percent_of_their_mean_size": 22.0}}}]}